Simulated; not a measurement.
{"formula": "CdIn2Te4", "space_group": "I-4", "property": "the gap in a hybrid whose share of exact exchange follows the crystal's screening", "method": {"name": "a dielectric-dependent hybrid, starting from the crystal as relaxed in r²SCAN+rVV10", "program": "dft", "run_in": "DD-r²SCANH with spin–orbit coupling", "in_general": "DD-r²SCANH is r²SCAN with a share 1/ε∞ of exact exchange at every range. Elements beyond Ni bring spin–orbit coupling, except beside some lanthanides. Zero-point motion, narrowing wide gaps by up to 1 eV, is omitted. Allowing for both, over 39 solids (Riemelmoser et al., 2026, Nat. Commun. 17, 8323) its mean error was 0.1 eV for gaps under 4.5 eV and 0.4 above. HSE06 rivals it only below 2 eV. The DFT code gives the permittivity and the levels, and our own scripts find the band edges among them.", "caveats": ["This hybrid has no fitted number, but its authors chose r²SCAN as its base by agreement with measured band gaps, and this crystal may have been among those compared."]}, "values": {"band_gap_by_DD-r²SCANH_in_eV": 1.61, "excess_of_the_least_direct_gap_over_the_band_gap_by_DD-r²SCANH_in_eV": 0, "electronic_permittivity_by_r²SCAN": 8.45}, "structure": {"cell": {"a": 6.292, "c": 12.475}, "sites": [["Cd", "2a", 0, 0, 0], ["In", "2b", 0, 0, 0.5], ["In", "2c", 0, 0.5, 0.25], ["Te", "8g", 0.2236, 0.2721, 0.6376]], "relaxed_in": "r²SCAN+rVV10", "starting_structure": "a measured one from the Crystallography Open Database"}, "notes_on_the_results": {"notes": ["The DFT code calculated the crystal as relaxed in r²SCAN+rVV10, with no atom moved, in the dielectric-dependent hybrid DD-r²SCANH, which here is r²SCAN with 11.8% exact exchange at every range.", "That share is the inverse of the electronic permittivity, which by perturbation theory in r²SCAN is 8.45, the mean of the principal values 8.44, 8.44 and 8.48.", "Band gap in DD-r²SCANH, with spin–orbit coupling: 1.61 eV, direct, at Γ. Without the coupling the band gap is 1.90 eV. The change that the coupling makes was found on a coarser k-mesh."]}, "run_times": {"this_calculation": ["r²SCAN DFPT permittivity and Born charges with their ground state (7 atoms, 5×5×5 k-mesh, 9×9×9 k-mesh for the density and further k-points of its own for the field's response): 2.1 min on 16 vCPUs (Intel Xeon).", "r²SCAN-based global hybrid single point with band energies, 2 runs (7 atoms): 33 s (32 k-points, bands at 3 k-points) and 62 s (75 k-points, bands at 5 k-points) on 16 vCPUs (AMD EPYC).", "r²SCAN+SOC single point with band energies (7 atoms, 32 k-points, with a search for the band edges over many further k-points): 24 s on 16 vCPUs (Intel Xeon).", "r²SCAN-based global hybrid+SOC single point (7 atoms, 32 k-points): 1.8 min on 16 vCPUs (AMD EPYC).", "Together these used 94 vCPU-minutes."]}}